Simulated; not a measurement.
{"formula": "ScPd2In4", "space_group": "P4/mmm", "property": "core-level shift in X-ray photoemission", "of": {"line": "Sc 2p", "reference": "scandium, in space group 194"}, "method": {"name": "r²SCAN without spin–orbit coupling, with a core electron lifted to the Fermi level on one atom in a supercell of 28 atoms, and the valence electrons relaxed (ΔSCF). Our own script subtracts the reference crystal's result", "program": "VASP 6.6.1", "known_error": "In our tests on 43 lines of metals it missed the measured shifts by 0.3 eV on average, and Pd's and Pt's in intermetallics were about 0.6 too high."}, "notes": ["A positive shift is a higher binding energy than the reference's. The initial-state part is from the level's depth in the ground state, and the screening part is positive where the hole is screened less well than in the reference. Satellites, vibrations and surfaces are left out.", "The level's depth is from the crystal's own cell, and the screening part from two runs of the supercell with the same settings, with the hole and without. There the hole's atom is a species of its own, and the others may have softer PAW files.", "The reference was calculated at its measured structure."], "structure": {"cell": {"a": 4.548, "c": 6.911}, "sites": [["Sc", "1a", 0, 0, 0], ["Pd", "1b", 0, 0, 0.5], ["Pd", "1c", 0.5, 0.5, 0], ["In", "4i", 0, 0.5, 0.2746]], "relaxed_in": "r²SCAN", "starting_structure": "a calculated one from the Alexandria database"}, "values": {"binding_energy_from_the_fermi_level_eV": 398.53, "binding_energy_shift_eV": 0.23, "initial_state_part_eV": 0.28, "screening_part_eV": -0.06, "counted_from": "the Fermi level", "reference_counted_from": "the Fermi level"}, "ground_state": {"method": "r²SCAN", "program": "our DFT code", "energy_above_hull_meV_per_atom": 19, "magnetic_order": "none"}, "run_times": {"this_property": ["VASP, r²SCAN ground state with its core levels, 2 runs: 26 s (2 atoms, 5,200 k-points) and 2.4 min (7 atoms, 640 k-points) on 16 vCPUs (AMD EPYC).", "VASP, r²SCAN ΔSCF core-level binding energy from a ground state and a core-hole run, 2 runs: 5.1 min (28 atoms, 75 k-points) and 11 min (36 atoms, 48 k-points) on 16 vCPUs.", "Together these used 5.0 vCPU-hours.", "Its runs, timed or not, include those on its reference."]}}